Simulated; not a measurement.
{"formula": "MnIn2TiO6", "space_group": "R3", "property": "electronic permittivity and Born charges", "method": {"name": "HSE06 perturbation theory, with the ions held, on the structure from r²SCAN+U (U = 1.7 eV on Mn and 1.4 eV on Ti), in its magnetic order", "program": "dft", "known_error": "In our tests of HSE06 on 15 magnetic insulators, beside four in which it gave no value or didn't finish, the electronic permittivity was typically 6% from the measured one, and no crystal's mean error was much over 10%, except in two compounds of Eu, whose values were 20 and 51% too high."}, "notes": ["The indices and the reflectance, at normal incidence, hold well below the gap and above the vibrations, and the polarisability is by Clausius and Mossotti's relation. A single permittivity is a mean over directions, and the single index and the reflectance follow from the mean electronic permittivity. The principal indices are listed lowest first, and the birefringence is their spread.", "Tensors have x along a and y in the plane of a and b, and a Born tensor is that of the atom at its site's listed position, with a row for each direction of the field. An element's sites are numbered in the structure's order.", "The structure's stability wasn't tested in HSE06.", "The remaining notes are on the crystal's structure and ground state.", "In our tests on oxides of divalent Mn or Ni, the gap in r²SCAN with a U was mostly too narrow, by up to 1.8 eV.", "r²SCAN+U can choose the wrong magnetic order, or give one to a crystal that really has none."], "caution": "The crystal's structure or ground state is in some doubt; see the notes after the results.", "structure": {"cell": {"a": 5.357, "c": 14.28}, "sites": [["Mn", "3a", 0, 0, 0], ["In", "3a", 0, 0, 0.2196], ["In", "3a", 0, 0, 0.7201], ["Ti", "3a", 0, 0, 0.5086], ["O", "9b", 0.0075, 0.7182, 0.6071], ["O", "9b", 0.0333, 0.3328, 0.1141]], "relaxed_in": "r²SCAN+U (U = 1.7 eV on Mn and 1.4 eV on Ti)", "starting_structure": "a calculated one from the Alexandria database"}, "values": {"electronic_permittivity": 4.63, "refractive_index": 2.15, "principal_refractive_indices": [2.097, 2.178, 2.178], "birefringence": 0.081, "reflectance_below_the_gap": 0.133, "electronic_polarisability_Å3_per_formula_unit": 15.5, "electronic_permittivity_tensor": [[4.74, 0, 0], [0, 4.74, 0], [0, 0, 4.4]], "born_charges_e": [{"site": "Mn", "mean": 2.54, "tensor": [[2.59, 0.15, 0], [-0.15, 2.59, 0], [0, 0, 2.44]]}, {"site": "In1", "mean": 3.38, "tensor": [[3.68, -0.1, 0], [0.1, 3.68, 0], [0, 0, 2.77]]}, {"site": "In2", "mean": 3.55, "tensor": [[3.38, -0.17, 0], [0.17, 3.38, 0], [0, 0, 3.89]]}, {"site": "Ti", "mean": 5.25, "tensor": [[5.49, 0.2, 0], [-0.2, 5.49, 0], [0, 0, 4.77]]}, {"site": "O1", "mean": -2.37, "tensor": [[-2.11, 0.32, -0.51], [0.32, -2.61, 0.19], [-0.55, 0.11, -2.39]]}, {"site": "O2", "mean": -2.54, "tensor": [[-2.23, -0.56, -0.61], [-0.52, -3.14, -0.66], [-0.74, -0.74, -2.23]]}]}, "ground_state": {"method": "r²SCAN+U", "program": "dft", "energy_above_hull_meV_per_atom": 54, "magnetic_order": "ferromagnetic", "kind_of_order_is_decided_in_this_method": false}, "notes_on_the_results": {"notes": ["The remaining notes are on the crystal's structure and ground state.", "The magnetic order is undecided, since the lowest states are too close to rank with confidence.", "The gap depends on the order: in r²SCAN+U and on the same k-points, another state, with opposed spins and no net moment, has a gap that is 0.29 eV wider."]}, "run_times": {"this_property": ["HSE06 single point (10 atoms, 50 k-points, spin-polarised): 25 s on 16 vCPUs (Intel Xeon).", "HSE06 DFPT permittivity and Born charges with their ground state (10 atoms, 50 k-points, further k-points of its own for the field's response, spin-polarised): 3.1 min on 16 vCPUs (Intel Xeon).", "Together these used 56 vCPU-minutes."]}}